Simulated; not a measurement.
{"formula": "Zr3Cu2Zn9", "space_group": "Immm", "property": "Bader charges", "method": {"name": "r²SCAN, with Bader's analysis of the density", "program": "our DFT code", "known_error": "In our tests on over 100 crystals, our DFT code's and VASP's mean charges of an element differed by 0.01 e in the median, and by about 0.3 e at most, in perchlorates, where our DFT code's match a calculation with all the electrons."}, "notes": ["Sites are numbered by element in the order of the structure's list, and are given only where an element's atoms differ by 0.05 e or more.", "A Bader charge is not an oxidation state: in a salt it's usually smaller, and in an alloy it also counts how the atoms share the space.", "Our own script averages the atoms' charges, and gives any maximum of the density on a bond between two like atoms of a non-metal or metalloid to those atoms.", "Electrons between the atoms, as in an electride, count as an atom's unless the density has a maximum there."], "structure": {"cell": {"a": 4.172, "b": 8.651, "c": 11.939}, "sites": [["Zr", "2a", 0, 0, 0], ["Zr", "4i", 0, 0, 0.291], ["Cu", "4h", 0, 0.1621, 0.5], ["Zn", "2d", 0.5, 0, 0.5], ["Zn", "8l", 0, 0.2827, 0.1394], ["Zn", "8l", 0, 0.3615, 0.3511]], "relaxed_in": "r²SCAN", "starting_structure": "a calculated one from the Alexandria database"}, "values": {"mean_charges_e": {"Zr": 1.49, "Cu": -0.42, "Zn": -0.4}, "charges_of_unlike_sites_e": {"Zn1": -0.07, "Zn2": -0.39, "Zn3": -0.5}, "mean_basin_volumes_Å3": {"Zr": 15.5, "Cu": 14.3, "Zn": 15.6}}, "ground_state": {"method": "r²SCAN", "program": "our DFT code", "energy_above_hull_meV_per_atom": 24, "magnetic_order": "none"}, "run_times": {"this_property": ["Our DFT code, r²SCAN single point with Bader charges (14 atoms, 432 k-points): 22 s on 16 vCPUs (AMD EPYC)."]}}